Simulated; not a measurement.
{"formula": "AlPO4", "space_group": "P-1", "property": "elastic stiffness", "method": {"name": "r²SCAN, from the stresses under small strains with the atoms relaxed, at 0 K", "program": "dft", "known_error": "In our tests of r²SCAN on semiconductors and insulators without moments, the bulk modulus was typically 6% from the measured one (167 crystals), and the shear modulus 4%, mostly too high (57)."}, "notes": ["The remaining notes are on the crystal's structure and ground state.", "The gap in r²SCAN is typically 20 to 30% too narrow, by our tests."], "caution": "The crystal's structure or ground state is in some doubt; see the notes after the results.", "values": {"bulk_modulus_GPa": null, "shear_modulus_GPa": null, "young_modulus_GPa": null, "poisson_ratio": null, "elastically_stable": null, "elastic_constants_GPa": null, "density_g_per_cm3": 1.65}, "measured": ["Measured on AlPO4 (trigonal, P3121): density 2.56 g/cm³ (single crystal, 298 K).", "Measured on AlPO4 (rhombohedral): density 2.56 g/cm³ (298 K)."], "structure": {"cell": {"a": 5.17, "b": 12.662, "c": 12.691, "alpha": 117.52, "beta": 91.52, "gamma": 92.26}, "sites": [["Al", "2i", 0.2061, 0.378, 0.3579], ["Al", "2i", 0.2078, 0.4206, 0.8426], ["Al", "2i", 0.2171, 0.8674, 0.0143], ["P", "2i", 0.2692, 0.478, 0.6324], ["P", "2i", 0.296, 0.662, 0.0778], ["P", "2i", 0.2958, 0.1447, 0.1295], ["O", "2i", 0.0886, 0.5814, 0.6782], ["O", "2i", 0.1028, 0.6324, 0.1506], ["O", "2i", 0.0983, 0.1611, 0.0469], ["O", "2i", 0.2012, 0.3933, 0.5013], ["O", "2i", 0.2395, 0.4074, 0.7016], ["O", "2i", 0.2527, 0.2309, 0.2588], ["O", "2i", 0.2574, 0.5711, 0.9459], ["O", "2i", 0.2573, 0.7862, 0.0916], ["O", "2i", 0.2675, 0.018, 0.1146], ["O", "2i", 0.4325, 0.83, 0.9009], ["O", "2i", 0.43, 0.3397, 0.8758], ["O", "2i", 0.4507, 0.4724, 0.3512]], "relaxed_in": "r²SCAN", "starting_structure": "a calculated one from the Materials Project"}, "ground_state": {"method": "r²SCAN", "program": "dft", "energy_above_hull_meV_per_atom": 18, "magnetic_order": "none"}, "notes_on_the_results": {"notes": ["A strain of about 1% moves atoms by up to 0.16 Å, too far for the stresses to be taken as linear in it, so there are no reliable elastic constants. The crystal is very soft along that motion, or unstable. Atoms of the site O7, counting that element's sites in the structure's order, move furthest, one of them roughly along a, under the strain ε₆ = +1.5% (x along a and y in the plane of a and b).", "A linear fit to the stresses all the same gives, in GPa, C₁₁ = 34.3, C₁₂ = −3.5, C₁₃ = 0.5, C₂₂ = 47.7, C₂₃ = 29.5, C₃₃ = 51.5, C₄₄ = 17.7, C₅₅ = 9.9, C₆₆ = 6.2, C₁₄ = 4.5, C₁₅ = −5.0, C₁₆ = −4.9, C₂₄ = 0.2, C₂₅ = −2.1, C₂₆ = −11.4, C₃₄ = −0.4, C₃₅ = −10.0, C₃₆ = −3.5, C₄₅ = −2.1, C₄₆ = −3.4, C₅₆ = 6.9 (atoms relaxed under strains of about 1%, x along a and y in the plane of a and b). By those the crystal would be mechanically unstable, but such a fit can't show that it is. These numbers may be far off, and don't count as results.", "The remaining notes are on the crystal's structure and ground state.", "The crystal lies 18 meV per atom above another structure of this formula, a measured one (COD 9010367) in space group P3_121."]}, "run_times": {"this_property": ["r²SCAN relaxation in a fixed cell for the elastic constants, 12 runs (36 atoms, 36 k-points): from 46 s (8 steps) to 2.8 min (10 steps) on 16 vCPUs, summing to 19 min."]}}